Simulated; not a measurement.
{"formula": "Y8Ga3Se4S", "space_group": "R-3m", "property": "plasma frequency and Fermi velocity", "method": {"name": "r²SCAN", "program": "The DFT code and BoltzTraP2 26.3.1", "known_error": "In our tests on 28 metals, its plasma frequencies missed the measured ones by 13% in the median and were mostly too high, most of all in the magnets Fe and FeSn, at 1.7 and 2.6 times the measured."}, "notes": ["BoltzTraP2 interpolated the bands from 189 irreducible k-points. The sums over the Fermi surface are at 300 K, without spin–orbit coupling. The plasma frequency is Drude's, unscreened. All electrons are taken to have one mean free path λ, which isn't calculated. Correlations that make electrons heavier are left out."], "structure": {"cell": {"a": 8.077, "c": 20.762}, "sites": [["Y", "6c", 0, 0, 0.2497], ["Y", "18h", 0.1665, 0.8335, 0.5799], ["Ga", "9d", 0.5, 0, 0.5], ["Se", "3a", 0, 0, 0], ["Se", "9e", 0.5, 0, 0], ["S", "3b", 0, 0, 0.5]], "relaxed_in": "r²SCAN", "starting_structure": "a calculated one from the Alexandria database"}, "values": {"plasma_frequency_eV": 2.16, "rms_fermi_velocity_1e5_m_per_s": 3.97, "resistivity_times_mean_free_path_1e-16_ohm_m2": 43.2, "lowest_plasma_frequency_eV": 2.02, "highest_plasma_frequency_eV": 2.23, "resistivity_times_mean_free_path_along_best_axis_1e-16_ohm_m2": 39.1, "resistivity_times_mean_free_path_along_worst_axis_1e-16_ohm_m2": 55.1}, "ground_state": {"method": "r²SCAN", "program": "dft", "energy_above_hull_meV_per_atom": 46, "magnetic_order": "none"}, "notes_on_the_results": {"notes": ["The plasma frequency is 2.23 eV in the ab plane and 2.02 along c, with a root mean square of 2.16. On their own k-mesh, these sums have 0.28 states per eV and atom at the Fermi level.", "The resistivity times λ is 39.1 × 10⁻¹⁶ Ω m² in the ab plane and 55.1 along c, with a harmonic mean of 43.2."]}, "run_times": {"this_property": ["r²SCAN single point with band energies, 5 runs (16 atoms, 5×5×5 k-mesh): from 10 s (bands at 32 k-points) to 33 s (bands at 320 k-points) on 16 vCPUs (AMD EPYC), summing to 1.8 min.", "BoltzTraP2, band interpolation and Boltzmann transport, 3 runs (16 atoms, 6 bands): from 3 s (32 irreducible k-points) to 3 s (189 irreducible k-points) on 4 vCPUs (AMD EPYC), summing to 9 s.", "Together these used 29 vCPU-minutes."]}}